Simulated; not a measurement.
{"material": "amorphous SiO₂/largely crystalline HfO₂ with an oxide layer of Ba, at 3.6×10¹⁴ cations/cm²", "family": "thinner and thicker dipole layers between amorphous silica and largely crystalline hafnia", "design": {"dopant": "Ba", "codopant": null, "share": 50, "cations": 4}, "added_cations_1e14_per_cm2": {"Ba": 3.63}, "method": "Learned potentials made this structure. NEP89 quenched the two films, and PET-MAD relaxed them, and then, with every mass set to 25 u, melted the middle of the stack at 5000 K, held it at 3200 K for 4.5 ps, cooled it to 1400 K in 9 ps and then to 100 K, and relaxed it. r²SCAN at 500 eV (PAW, Γ point, dipole correction) then relaxed it for up to 12 steps, towards 0.12 eV/Å. Atoms tagged 0 stayed where the potentials put them, and those tagged 2 moved as one body. The undoped stacks' and crystalline oxides' values were calculated beforehand in the DFT code, with the same PAW files. A threshold shift is the vacuum step of a blank, which is the same stack with a layer of HfO₂, less this stack's. The blank's layer has as many cations as this one. What HSE06 adds to the blank is taken from a blank with eight. No cell was tested for whether bonds still join the silica to the hafnia.", "check_against_measurements": "At this dose the method failed its check. With La, Al and Y, mean shifts from the blank were 0.165 V off, where predicting no shift gives 0.166, though the three came out in the measured order. From the stack with no layer, which wasn't the check's zero, they were 0.05 V off. The measured values were interpolated or scaled from other doses, and the other elements and quantities are unchecked at this one. No measured shift was compared for Ba.", "limits": "There is no silicon channel, gate metal or fixed charge, and the layer was put at the interface by hand. The potentials have no explicit long-range electrostatics. PET-MAD's energies favour large dipoles more than r²SCAN's do, so it probably exaggerates differences between layers. The slab's free faces can set its gap. The melt's height is fixed by an assumed volume for each oxide, which the added thickness mostly repeats.", "note": "This is one small glass. Its step scatters from glass to glass by 0.6 to 1.2 V, depending on the layer, so only the mean of many is a prediction. A state's shares are as the DFT code divides it among the atoms, and another division would give other shares.", "zero_of_the_shifts": "The blank only adds HfO₂ to HfO₂, which should shift nothing, yet its vacuum step lies 0.21 ± 0.05 V from that of the stack with no layer, for an unknown cause. So the zero of these shifts is unsure by about that much, and those from the blank were mostly more negative than the measured ones.", "threshold_shift_of_all_cells_V": {"mean": -0.871, "standard_error": 0.087, "cells": 127, "mean_from_the_stack_with_no_layer": -0.658}, "r2SCAN": {"vacuum_step_hafnia_less_silica_eV": -1.331, "slab_gap_eV": 3.923, "highest_filled_state_shares": {"O": 0.95, "Si": 0.04, "Hf": 0.0, "Ba": 0.02}, "lowest_empty_state_shares": {"O": 0.41, "Si": 0.0, "Hf": 0.58, "Ba": 0.0}, "threshold_shift_V": -0.555, "largest_force_left_eV_per_angstrom": 0.105, "dopants": {"Ba": {"effective_coordination_number": 4.81, "oxygen_bond_angstrom": 2.67, "share_of_its_oxygens_on_Si": 0.65, "share_of_its_oxygens_on_Hf": 0.6}}, "Si_O_Si_bridges": 42, "oxygens_on_one_Si": 13, "O_O_bonds": 0}, "structure_from_the_learned_potentials": {"cell_angstrom": [10.5, 10.5, 29.0], "elements": "O O Si O Si Si Si O O O O Si O O O O O O O Si O Si O Si O Si Si O O Si O Si O O O O O Si O O Si O Si Si O O Si O O O O Si Si O O O Si O Si O O O O O O O O Si O Si Si O Hf O O Hf O Hf O O Hf O Hf O O O O O Hf Hf O O Hf O O O O Hf O O Hf O O O O O O O Hf Hf O O O O Hf O Hf O Hf Hf O O Hf Hf Hf O O Hf O O Hf O Hf O O O O Hf O Hf O O O O Ba O O Ba Ba O O Ba", "tags": "01110001101101101001010101101101101111000100010111111011000110001001110122111111122221211221121121211211112212212122222112221121222221112211212111111111", "positions_angstrom": [[1.367, 3.552, 9.35], [1.822, 5.687, 11.017], [8.519, 5.572, 10.746], [1.217, 7.428, 12.919], [2.68, 0.043, 7.555], [1.785, 3.06, 7.854], [7.221, 2.867, 6.239], [2.263, 9.742, 13.9], [6.176, 10.324, 11.644], [1.906, 1.447, 7.787], [7.786, 1.628, 10.894], [2.026, 8.175, 14.149], [5.672, 4.278, 8.942], [8.41, 6.997, 19.53], [3.461, 7.549, 14.551], [3.459, 10.0, 8.901], [0.993, 8.059, 15.408], [0.466, 3.497, 6.929], [2.461, 7.602, 8.881], [2.128, 0.476, 12.869], [6.526, 1.433, 5.838], [0.693, 6.145, 12.053], [8.234, 2.994, 7.591], [7.546, 0.005, 10.737], [9.153, 5.465, 6.861], [1.445, 7.394, 16.842], [9.203, 2.421, 11.115], [6.089, 9.77, 7.072], [10.185, 1.43, 10.222], [5.174, 1.094, 11.958], [8.081, 5.749, 9.18], [10.443, 10.365, 10.674], [3.646, 0.751, 12.35], [5.876, 3.805, 6.452], [0.998, 1.529, 19.428], [9.856, 6.488, 11.195], [5.772, 4.147, 11.913], [2.092, 4.122, 10.677], [10.291, 7.312, 8.174], [7.688, 7.738, 7.649], [4.943, 3.433, 7.763], [8.97, 9.868, 11.285], [8.811, 6.591, 7.982], [9.366, 3.856, 6.709], [3.839, 0.305, 6.407], [3.814, 8.352, 11.006], [5.399, 0.698, 6.804], [3.678, 4.19, 10.486], [7.43, 6.134, 11.758], [4.935, 4.071, 14.601], [1.432, 5.805, 16.627], [0.594, 3.237, 13.304], [5.984, 3.536, 13.468], [5.242, 8.067, 8.862], [8.983, 3.979, 10.755], [7.329, 4.056, 14.186], [3.756, 8.474, 9.433], [8.5, 3.417, 5.319], [6.584, 8.789, 8.239], [5.138, 2.04, 10.633], [0.255, 4.975, 13.092], [1.533, 9.385, 7.259], [3.312, 3.668, 7.552], [7.314, 9.8, 9.288], [5.797, 1.918, 13.237], [0.505, 9.265, 9.651], [5.182, 1.82, 7.994], [8.218, 0.307, 18.852], [1.526, 1.715, 13.743], [5.184, 3.65, 10.461], [1.046, 8.33, 8.437], [1.076, 10.463, 11.795], [8.368, 9.557, 22.146], [4.87, 0.492, 23.673], [6.5, 3.778, 17.568], [3.173, 8.189, 19.586], [2.169, 6.453, 19.421], [3.705, 5.245, 18.671], [7.887, 9.585, 19.888], [4.936, 9.326, 19.992], [10.103, 3.231, 19.505], [10.115, 5.425, 21.865], [1.363, 4.306, 22.15], [3.118, 0.169, 21.862], [3.116, 5.416, 21.855], [6.019, 8.442, 17.797], [10.118, 0.174, 21.854], [4.725, 5.885, 17.013], [10.238, 4.625, 16.606], [6.617, 6.892, 23.247], [1.365, 0.491, 23.675], [0.327, 7.97, 17.887], [4.788, 7.87, 16.181], [1.363, 2.933, 23.624], [3.107, 0.251, 18.617], [9.745, 2.441, 12.675], [4.862, 2.934, 23.628], [6.418, 4.952, 15.956], [3.115, 2.89, 21.668], [9.517, 10.445, 17.989], [6.634, 3.015, 19.402], [8.364, 5.745, 23.681], [4.787, 6.803, 19.592], [1.269, 0.49, 16.512], [8.497, 5.41, 16.119], [3.118, 3.383, 18.003], [10.116, 8.148, 21.668], [6.616, 8.146, 21.664], [6.621, 7.806, 19.608], [10.117, 6.895, 23.252], [4.866, 5.743, 23.67], [4.842, 4.158, 19.982], [10.118, 2.898, 21.667], [8.288, 4.132, 20.083], [3.117, 6.89, 23.243], [3.116, 8.142, 21.659], [10.118, 1.641, 23.248], [6.618, 0.173, 21.856], [6.617, 1.639, 23.252], [1.011, 10.381, 18.303], [5.057, 1.66, 19.354], [8.368, 0.491, 23.674], [1.366, 9.556, 22.146], [3.117, 1.639, 23.252], [10.359, 6.956, 19.578], [0.329, 3.45, 14.955], [8.366, 8.186, 23.62], [2.965, 2.249, 19.607], [4.866, 8.184, 23.617], [8.368, 2.933, 23.622], [4.866, 4.301, 22.149], [6.617, 5.421, 21.858], [8.367, 4.308, 22.152], [1.368, 9.072, 20.004], [7.003, 0.632, 17.813], [10.262, 5.207, 18.651], [1.369, 8.185, 23.618], [4.868, 9.555, 22.146], [2.901, 8.001, 17.383], [5.157, 10.405, 18.196], [1.369, 5.744, 23.676], [8.385, 1.728, 19.623], [6.612, 2.894, 21.671], [1.488, 3.88, 20.118], [4.883, 6.75, 12.354], [9.898, 2.918, 17.506], [4.622, 9.951, 16.305], [8.611, 6.764, 13.91], [3.255, 1.872, 15.783], [1.645, 3.274, 11.96], [6.231, 6.923, 15.112], [9.602, 1.158, 15.578]]}, "structure_after_r2SCAN": {"cell_angstrom": [10.5, 10.5, 29.0], "elements": "O O Si O Si Si Si O O O O Si O O O O O O O Si O Si O Si O Si Si O O Si O Si O O O O O Si O O Si O Si Si O O Si O O O O Si Si O O O Si O Si O O O O O O O O Si O Si Si O Hf O O Hf O Hf O O Hf O Hf O O O O O Hf Hf O O Hf O O O O Hf O O Hf O O O O O O O Hf Hf O O O O Hf O Hf O Hf Hf O O Hf Hf Hf O O Hf O O Hf O Hf O O O O Hf O Hf O O O O Ba O O Ba Ba O O Ba", "tags": "01110001101101101001010101101101101111000100010111111011000110001001110122111111122221211221121121211211112212212122222112221121222221112211212111111111", "positions_angstrom": [[1.367, 3.552, 9.35], [1.873, 5.632, 11.012], [8.529, 5.519, 10.728], [1.158, 7.396, 12.812], [2.68, 0.043, 7.555], [1.785, 3.06, 7.854], [7.221, 2.867, 6.239], [2.259, 9.622, 13.85], [6.167, 10.223, 11.614], [1.906, 1.447, 7.787], [7.755, 1.592, 10.875], [2.01, 8.048, 14.05], [5.672, 4.278, 8.942], [8.423, 6.556, 19.352], [3.426, 7.355, 14.395], [3.459, 10.0, 8.901], [0.984, 7.846, 15.302], [0.466, 3.497, 6.929], [2.461, 7.602, 8.881], [2.107, 0.368, 12.829], [6.526, 1.433, 5.838], [0.688, 6.074, 11.993], [8.234, 2.994, 7.591], [7.532, -0.028, 10.737], [9.153, 5.465, 6.861], [1.408, 7.046, 16.676], [9.183, 2.375, 11.048], [6.089, 9.77, 7.072], [10.145, 1.379, 10.139], [5.127, 0.968, 11.884], [8.081, 5.749, 9.18], [10.402, 10.341, 10.654], [3.607, 0.621, 12.269], [5.876, 3.805, 6.452], [0.974, 1.067, 19.221], [9.88, 6.41, 11.105], [5.867, 4.005, 11.85], [2.126, 4.069, 10.678], [10.291, 7.312, 8.174], [7.688, 7.738, 7.649], [4.943, 3.433, 7.763], [8.947, 9.841, 11.294], [8.811, 6.591, 7.982], [9.366, 3.856, 6.709], [3.839, 0.305, 6.407], [3.826, 8.337, 11.001], [5.399, 0.698, 6.804], [3.712, 4.112, 10.505], [7.47, 6.059, 11.78], [4.932, 3.887, 14.486], [1.36, 5.48, 16.388], [0.595, 3.136, 13.234], [6.004, 3.356, 13.387], [5.242, 8.067, 8.862], [8.97, 3.928, 10.696], [7.357, 3.799, 14.131], [3.756, 8.474, 9.433], [8.5, 3.417, 5.319], [6.584, 8.789, 8.239], [5.107, 1.936, 10.574], [0.261, 4.887, 13.018], [1.533, 9.385, 7.259], [3.312, 3.668, 7.552], [7.314, 9.8, 9.288], [5.754, 1.754, 13.173], [0.505, 9.265, 9.651], [5.182, 1.82, 7.994], [8.237, -0.133, 18.654], [1.537, 1.616, 13.701], [5.208, 3.549, 10.431], [1.046, 8.33, 8.437], [0.997, 10.412, 11.803], [8.37, 9.044, 21.97], [4.872, -0.02, 23.497], [6.443, 3.395, 17.422], [3.177, 7.714, 19.426], [2.206, 5.981, 19.201], [3.76, 4.791, 18.519], [7.874, 9.136, 19.673], [4.926, 8.862, 19.827], [10.104, 2.761, 19.333], [10.118, 4.912, 21.688], [1.366, 3.793, 21.974], [3.12, -0.344, 21.685], [3.119, 4.904, 21.679], [5.998, 8.035, 17.642], [10.12, -0.338, 21.677], [4.694, 5.542, 16.856], [10.162, 4.322, 16.538], [6.62, 6.38, 23.07], [1.368, -0.022, 23.498], [0.274, 7.546, 17.735], [4.756, 7.532, 16.028], [1.366, 2.421, 23.448], [3.105, -0.158, 18.44], [9.76, 2.35, 12.579], [4.865, 2.422, 23.452], [6.4, 4.663, 15.867], [3.118, 2.378, 21.492], [9.515, 10.014, 17.752], [6.641, 2.537, 19.219], [8.367, 5.232, 23.504], [4.821, 6.339, 19.436], [1.288, 0.198, 16.353], [8.441, 5.177, 16.107], [3.147, 2.946, 17.833], [10.119, 7.635, 21.491], [6.619, 7.633, 21.487], [6.634, 7.352, 19.426], [10.12, 6.382, 23.076], [4.87, 5.231, 23.493], [4.865, 3.678, 19.825], [10.12, 2.386, 21.49], [8.275, 3.658, 19.901], [3.12, 6.377, 23.066], [3.12, 7.63, 21.483], [10.121, 1.129, 23.072], [6.621, -0.339, 21.68], [6.62, 1.127, 23.075], [1.024, 9.944, 18.077], [5.047, 1.207, 19.232], [8.371, -0.021, 23.498], [1.369, 9.044, 21.969], [3.12, 1.127, 23.076], [10.366, 6.546, 19.449], [0.229, 3.297, 14.846], [8.369, 7.674, 23.443], [2.949, 1.795, 19.43], [4.869, 7.672, 23.441], [8.372, 2.42, 23.445], [4.869, 3.789, 21.973], [6.62, 4.908, 21.682], [8.37, 3.796, 21.975], [1.37, 8.594, 19.821], [6.986, 0.274, 17.678], [10.296, 4.781, 18.565], [1.372, 7.672, 23.442], [4.871, 9.043, 21.969], [2.848, 7.664, 17.237], [5.155, 9.989, 18.067], [1.372, 5.231, 23.499], [8.434, 1.258, 19.464], [6.614, 2.382, 21.494], [1.507, 3.394, 19.939], [4.897, 6.608, 12.259], [9.838, 2.551, 17.333], [4.646, 9.593, 16.153], [8.641, 6.603, 13.969], [3.364, 1.5, 15.66], [1.686, 3.189, 11.937], [6.206, 6.643, 14.966], [9.65, 0.9, 15.372]]}, "run_times": ["melt and quench of 2 cells with the learned potential PET-MAD, 64 runs (152 atoms): 2,449 to 5,325 s each on 4 vCPUs (AMD EPYC, Intel Xeon).", "r²SCAN relaxation, 127 runs (152 atoms): 85 to 1,193 s each on 16 vCPUs (AMD EPYC, Intel Xeon).", "HSE06 single point, 4 runs (152 atoms): 328 to 542 s each on 16 vCPUs (AMD EPYC)."]}